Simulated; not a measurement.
{"formula": "P2O5", "space_group": "Fdd2", "property": "Pockels effect", "method": {"name": "r²SCAN perturbation theory for χ⁽²⁾, the Raman tensors, the Born charges and the vibrations at Γ, in a clamped cell at 0 K and at low optical frequency", "program": "The DFT code, with our own scripts for combining those by Veithen, Gonze and Ghosez's formula", "known_error": "In our tests on ten bulk crystals with gaps over 1.5 eV in r²SCAN, a main entry was typically 16% from the measured one and 0.6 to 1.3 times it, but three or four times off against films of AlN and GaN, and other entries were rougher."}, "notes": ["r is in Voigt's notation, with x, y and z along a, b and c. Symmetry gives the entries that aren't listed, and all change sign in the inverted crystal.", "Each largest value is over all polarisations of the light and directions of the field. The field's sense, which isn't given, is the one that makes r positive, and its parts' signs follow that.", "A field E changes the refractive index n by −n³rE/2.", "The remaining notes are on the crystal's structure and ground state.", "A real form can lie above another if it is made at high pressure or temperature. DFT can also misrank two forms, as r²SCAN puts rutile above anatase, and hcp Co above bcc.", "The gap in r²SCAN is typically 20 to 30% too narrow, by our tests."], "values": {"largest_r_pm_per_V": 1.52, "largest_n3r_pm_per_V": 5.7, "largest_n3r_over_the_permittivity_along_the_field_pm_per_V": 1.11, "of_the_largest_r": {"light_polarised": "at θ = 43° from z and φ = 90° from x", "field": "at θ = 74° from z and φ = 90° from x", "electrons_part_pm_per_V": 0.28, "ions_part_pm_per_V": 1.23, "clamped_permittivity_along_the_field": 5.43, "vibrations_that_give_most": [{"frequency_cm-1": 345, "part_pm_per_V": 0.54, "kinetic_energy": "60% on O and 40% on P"}, {"frequency_cm-1": 208, "part_pm_per_V": 0.53, "kinetic_energy": "88% on O and 12% on P"}, {"frequency_cm-1": 904, "part_pm_per_V": -0.27, "kinetic_energy": "79% on O and 21% on P"}]}, "of_the_largest_n3r_over_the_permittivity": {"light_polarised": "at θ = 40° from z and φ = 90° from x", "field": "at θ = 48° from z and φ = 90° from x", "refractive_index": 1.552, "r_pm_per_V": 1.38, "electrons_part_pm_per_V": 0.34, "ions_part_pm_per_V": 1.04, "clamped_permittivity_along_the_field": 4.65, "vibrations_that_give_most": [{"frequency_cm-1": 693, "part_pm_per_V": -0.42, "kinetic_energy": "76% on O and 24% on P"}, {"frequency_cm-1": 345, "part_pm_per_V": 0.41, "kinetic_energy": "60% on O and 40% on P"}]}, "r_pm_per_V": {"r42": -1.46, "r51": -1.35, "r33": -0.75, "r13": 0.1, "r23": -0.03}, "electrons_parts_pm_per_V": {"r42": -0.22, "r51": -0.27, "r33": -0.31, "r13": -0.26, "r23": -0.21}, "ions_parts_pm_per_V": {"r42": -1.24, "r51": -1.07, "r33": -0.44, "r13": 0.37, "r23": 0.18}, "refractive_indices_for_light_polarised": {"along a": 1.568, "along b": 1.579, "along c": 1.534}}, "measured": ["Measured: refractive index 1.589 (orthorhombic, at 589 nm, greatest principal value, metastable phase).", "Measured: refractive index 1.545 (orthorhombic, at 589 nm, least principal value, metastable phase).", "Measured: refractive index 1.589 (O-form, orthorhombic, at 589 nm, greatest principal value).", "Measured: refractive index 1.578 (O-form, orthorhombic, at 589 nm, middle principal value)."], "structure": {"cell": {"a": 8.137, "b": 16.367, "c": 5.32}, "sites": [["P", "16b", 0.0802, 0.0753, 0], ["O", "8a", 0, 0, 0.1431], ["O", "16b", 0.0709, 0.3637, 0.4746], ["O", "16b", 0.0842, 0.3062, 0.0188]], "relaxed_in": "r²SCAN", "starting_structure": "a measured one from the Crystallography Open Database"}, "ground_state": {"method": "r²SCAN", "program": "dft", "energy_above_hull_meV_per_atom": 7, "magnetic_order": "none"}, "notes_on_the_results": {"notes": ["The electrons' response keeps r²SCAN's own gap, which is about 6.4 eV on its k-mesh, though a mesh can miss the band edges. The cell is clamped, as above its acoustic resonances, so the part that a piezoelectric strain adds is left out.", "The product n³r is largest for about the same light and field as r.", "The remaining notes are on the crystal's structure and ground state.", "The crystal lies 7 meV per atom above another structure of this formula, a measured one (COD 2003536) in space group Pnma, whose strongest bonds, judged by their lengths, form layers."]}, "run_times": {"this_property": ["r²SCAN DFPT Raman tensors and χ⁽²⁾ with their ground state (14 atoms, 4×4×4 k-mesh, further k-points of its own for the field's response): 18 s on 16 vCPUs (AMD EPYC).", "r²SCAN DFPT Γ-point phonons, permittivity and Born charges with their ground state (14 atoms, 48 k-points, further k-points of its own for the field's response): 18 s on 16 vCPUs (AMD EPYC).", "Together these used 9.6 vCPU-minutes."]}}